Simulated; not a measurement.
{"material": "amorphous Ge₁₆Se₆₂Te₂₂", "nominal_atomic_percent": {"Ge": 16.0, "Se": 62.0, "Te": 22.0}, "how_its_cells_were_made": "A learned potential (a NEP) cooled 6 melts of about 100 atoms (starting temperature 1200 K) at 0.7 K/ps, under 0.3 GPa, and another, PET-MAD, annealed them. VASP, in r²SCAN+rVV10 without spin, then relaxed each glass's atoms and volume at 0 K. The melts were cooled under a load, which was chosen to bring six trial glasses near their measured densities. So fast a quench leaves more disorder than a real glass has, and the composition may really crystallise or unmix.", "cells": 6, "density": {"method": "The volume that VASP's r²SCAN+rVV10 gave after the learned potential's quench.", "known_error": "It was about 4% under the measured density in 32 chalcogenide glasses and films.", "g_per_cm3": 4.62}, "thermal_conductivity": {"method": "Calculated by the harmonic theory of Allen and Feldman, in r²SCAN+rVV10 without spin, by our plane-wave PAW DFT code. That relaxed each cell's atoms again at its volume, to 0.003 eV/Å, and found its force constants by perturbation theory, at 300 eV and Γ. They were interpolated to 4×4×4 wavevectors, with the long-ranged forces of the Born charges. Those forces are left out in cell 6, where the filled and empty levels at that k-point, which may be a defect's, lie within 0.5 eV, and the levels there are smeared by 0.05 eV. A mode's diffusivity sums its couplings to the others by the heat flux, and we gave that sum's delta function a Gaussian's standard deviation of 0.33 to 0.34 meV, which is four spacings of the lower half of the modes. The modes have Bose–Einstein statistics, and the structure is frozen at every temperature. Anharmonicity, the long free paths of sound waves, any electrons' heat and a film's interfaces are left out.", "known_error": "It usually reads low, and it failed its check on changes. For about 35 chalcogenide glasses and films at room temperature, it gave a median of about 0.75 of the measured value, and 0.6 to 1.15 for eight in ten. Most bulk selenides read about 0.7, as did Ge₂Sb₂Te₅, the best-measured film, while one laboratory's films and two Te-rich glasses mostly read high. It followed the changes among bulk Ge–Ga–Se glasses, but among like tellurides it did worse than assuming none. Other temperatures are unchecked, and many such glasses soften or crystallise below 600 K.", "numerical_tests": "In tests on about ten chalcogenide cells, another k-point moved the value at 300 K by up to 4%, and the recommended 500 eV by about 1% at most. Leaving out the Born charges' forces lowered it by 2 to 6%. VASP's force constants, with our own sum, gave 7% more in one cell. Twice the atoms moved GeSe₂'s by −1 ± 3%.", "cautions": ["Some of these results are doubtful; see the notes after them."], "at_300_k_w_per_m_k": 0.131, "its_standard_error_over_the_cells": 0.003, "by_cell_at_300_k_w_per_m_k": {"1": 0.125, "2": 0.145, "3": 0.134, "4": 0.123, "5": 0.125, "6": 0.132}, "thermal_diffusivity_at_300_k_mm2_per_s": 0.105, "by_temperature_w_per_m_k": {"100 K": 0.121, "150 K": 0.126, "200 K": 0.129, "250 K": 0.13, "300 K": 0.131, "400 K": 0.131, "500 K": 0.132, "600 K": 0.132}, "notes_on_the_results": {"cautions": ["In cell 1, some interpolated modes away from Γ are imaginary, and are left out."]}}, "minimum_thermal_conductivity": {"method": "Cahill and Pohl's formula, for comparison, with the speeds of sound from Voigt's averages of VASP's r²SCAN+rVV10 elastic constants. For those a learned potential proposed how the ions follow a strain.", "known_error": "It reads high. For about 35 chalcogenides, the value at 300 K was a median 1.3 times the measured one, and 1.1 to 2.1 for eight in ten. Such cells' Young's moduli average about 14% under the measured ones, so the speeds are probably a little low.", "longitudinal_and_transverse_speeds_km_per_s": [2.09, 1.14], "at_300_k_w_per_m_k": 0.24, "at_high_temperature_w_per_m_k": 0.24}, "thermodynamics": {"method": "Our harmonic sums over the same r²SCAN+rVV10 modes of our DFT code, at constant volume.", "known_error": "They weren't checked against measurements. They leave out anharmonicity, expansion, the glass transition and the configurational entropy.", "heat_capacity_j_per_g_k": {"100 K": 0.204, "150 K": 0.238, "200 K": 0.254, "250 K": 0.263, "300 K": 0.268, "400 K": 0.274, "500 K": 0.277, "600 K": 0.278}, "vibrational_entropy_at_300_k_j_per_k_and_mole_of_atoms": 43.7, "zero_point_energy_mev_per_atom": 24.7}, "vibrations": {"method": "Our sums over the same harmonic r²SCAN+rVV10 modes and Allen–Feldman diffusivities of our DFT code, with the cells pooled. A participation ratio is 1 where all atoms share a mode's energy equally.", "known_error": "They weren't checked against measurements. In four cells of various glasses, VASP's wavenumbers agreed within about 5 cm⁻¹ (root mean square). So small a cell describes the lowest band poorly, and overstates a localised mode's participation ratio.", "columns": ["per cent of the modes", "their mean diffusivity in mm²/s", "per cent of the conductivity at 300 K", "their mean participation ratio at Γ", "per cent of the infrared intensity at Γ, by the Born charges of cells 1, 2, 3, 4 and 5"], "by_wavenumber_per_cm": {"0 to 20": [3.5, 0.416, 14.6, 0.36, 0.3], "20 to 40": [10.4, 0.259, 26.7, 0.46, 1.5], "40 to 60": [12.1, 0.181, 21.7, 0.44, 2.6], "60 to 80": [11.9, 0.137, 16.0, 0.44, 4.4], "80 to 100": [10.6, 0.091, 9.5, 0.38, 5.0], "100 to 120": [8.4, 0.06, 4.9, 0.31, 5.7], "120 to 140": [4.4, 0.032, 1.4, 0.2, 3.6], "140 to 160": [1.6, 0.007, 0.1, 0.07, 2.3], "160 to 180": [2.7, 0.007, 0.2, 0.06, 3.6], "180 to 200": [6.4, 0.015, 0.9, 0.1, 6.1], "200 to 220": [5.7, 0.01, 0.5, 0.08, 6.1], "220 to 240": [4.1, 0.009, 0.3, 0.06, 7.2], "240 to 260": [5.3, 0.022, 1.0, 0.12, 20.5], "260 to 280": [6.2, 0.02, 1.1, 0.11, 16.2], "280 to 300": [4.7, 0.02, 0.8, 0.1, 10.4], "300 to 320": [2.1, 0.012, 0.2, 0.08, 4.4]}}, "dielectric_response": {"method": "Perturbation theory in r²SCAN+rVV10 by our DFT code, on one shifted k-point, with the ions' part from the harmonic modes at Γ. One soft mode can dominate that part in a cell, so these are medians over cells 1, 2, 3, 4 and 5.", "known_error": "These weren't checked against measurements, and defect levels in a quenched cell's gap can inflate them. In 99 chalcogenide cells the electronic constant was a median 6% above that of a method in VASP, and the static one 9%. In cell 1, the program warned that the k-points may be too few for this response.", "electronic_dielectric_constant": 8.29, "static_dielectric_constant": 12.6, "mean_born_charges_e": {"Ge": 2.45, "Se": -0.88, "Te": 0.7}}, "run_times": ["r²SCAN+rVV10 relaxation, perturbation theory with a field and Allen–Feldman sums in our DFT code, 5 runs (100 atoms): 1,094 to 1,680 s each on 16 vCPUs (AMD EPYC).", "r²SCAN+rVV10 relaxation, perturbation theory and Allen–Feldman sums in our DFT code (100 atoms): 1,255 s on 16 vCPUs (AMD EPYC)."]}